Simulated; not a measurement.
{"material": "amorphous SiO₂/largely crystalline HfO₂ with an oxide layer of 75% Nb and 25% Mo", "family": "dipole layers between amorphous silica and largely crystalline hafnia", "design": {"dopant": "Mo", "codopant": "Nb", "share": 75}, "added_cations_1e14_per_cm2": {"Mo": 1.81, "Nb": 5.44}, "method": "Learned potentials made this structure. NEP89 quenched the two films, and PET-MAD relaxed them, and then, with every mass set to 25 u, melted the middle of the stack at 5000 K, held it at 3200 K for 4.5 ps, cooled it to 1400 K in 9 ps and then to 100 K, and relaxed it. r²SCAN at 500 eV (PAW, Γ point, dipole correction) then relaxed it for up to 12 steps, towards 0.12 eV/Å. Atoms tagged 0 stayed where the potentials put them, and those tagged 2 moved as one body. The undoped stacks' and crystalline oxides' values were calculated beforehand in the DFT code, with the same PAW files. A threshold shift is the vacuum step of a blank, which is the same stack with a layer of HfO₂, less this stack's.", "check_against_measurements": "This method missed its check: for six elements, differences between mean shifts were 0.32 V off, where 0.25 was allowed and predicting no change gives 0.44. That supports a large change's direction, and not its size. The other quantities are unchecked. No measured shift was compared for Mo. No measured shift was compared for Nb.", "limits": "There is no silicon channel, gate metal or fixed charge, and the layer was put at the interface by hand. The potentials have no explicit long-range electrostatics. PET-MAD's energies favour large dipoles more than r²SCAN's do, so it probably exaggerates differences between layers. The slab's free faces can set its gap. The melt's height is fixed by an assumed volume for each oxide, which the added thickness mostly repeats.", "note": "This is one small glass. Its step scatters from glass to glass by 0.6 to 1.2 V, depending on the layer, so only the mean of many is a prediction. A state's shares are as the DFT code divides it among the atoms, and another division would give other shares.", "zero_of_the_shifts": "The blank only adds HfO₂ to HfO₂, which should shift nothing, yet its vacuum step lies 0.26 ± 0.05 V from that of the stack with no layer, for an unknown cause. So the zero of these shifts is unsure by about that much, and those from the blank were mostly more negative than the measured ones. This layer's mean shift is negative from the blank and positive from the stack with no layer, so the calculation doesn't show which way it moves a threshold.", "threshold_shift_of_all_cells_V": {"mean": -0.178, "standard_error": 0.065, "cells": 124, "mean_from_the_stack_with_no_layer": 0.084}, "r2SCAN": {"vacuum_step_hafnia_less_silica_eV": -2.091, "slab_gap_eV": 2.382, "highest_filled_state_shares": {"O": 0.95, "Si": 0.05, "Hf": 0.0, "Mo": 0.0, "Nb": 0.01}, "lowest_empty_state_shares": {"O": 0.36, "Si": 0.0, "Hf": 0.03, "Mo": 0.28, "Nb": 0.32}, "threshold_shift_V": 0.815, "largest_force_left_eV_per_angstrom": 0.088, "dopants": {"Mo": {"effective_coordination_number": 3.92, "oxygen_bond_angstrom": 1.763, "share_of_its_oxygens_on_Si": 0.0, "share_of_its_oxygens_on_Hf": 0.38}, "Nb": {"effective_coordination_number": 4.75, "oxygen_bond_angstrom": 1.93, "share_of_its_oxygens_on_Si": 0.33, "share_of_its_oxygens_on_Hf": 0.41}}, "Si_O_Si_bridges": 44, "oxygens_on_one_Si": 9, "O_O_bonds": 0}, "structure_from_the_learned_potentials": {"cell_angstrom": [10.5, 10.5, 30.0], "elements": "O O O O O O Si O Si Si Si O O O O O Si Si Si O O O O O O Si Si Si O O O Si O O O O Si O O O O Si O O O O Si Si O O Si Si O O Si O O O O O Si Si Si Si O O O Si O O O Si O O Hf O O Hf Hf Hf O O O Hf O O O O Hf O O O Hf O O Hf O O O O Hf O Hf O O Hf O O O O O O Hf Hf Hf O Hf Hf O O O Hf Hf O Hf O O O Hf O Hf O O O O O O O O Hf Hf O O Hf Mo O O O O Nb O O O Nb O O O Nb O O O O Nb Nb O O O Mo O O O O Nb", "tags": "01000110010010111010110110011101111010000110111101110000110000011010101022221112112112212212212122211122122221112211111112221112121121212122221111111111111111111111111111111", "positions_angstrom": [[2.609, 7.785, 8.213], [6.7, 5.894, 11.661], [5.663, 5.964, 8.43], [4.306, 8.141, 6.265], [8.296, 1.01, 6.102], [6.227, 8.359, 11.408], [9.129, 2.622, 11.521], [8.242, 5.737, 7.425], [5.286, 4.387, 8.364], [10.282, 8.232, 11.442], [10.488, 8.053, 6.379], [6.395, 3.799, 7.355], [1.707, 4.856, 12.559], [2.153, 3.563, 5.645], [5.696, 3.917, 9.876], [1.602, 10.237, 8.734], [1.239, 5.524, 11.143], [8.825, 5.439, 5.939], [0.069, 9.61, 8.793], [3.838, 4.085, 7.702], [3.897, 1.274, 9.133], [5.098, 7.399, 15.056], [0.274, 1.742, 5.935], [7.865, 3.657, 11.51], [3.792, 8.356, 10.597], [6.728, 1.001, 6.432], [0.624, 3.317, 6.179], [7.517, 1.031, 13.62], [7.797, 7.016, 9.656], [0.048, 2.899, 12.287], [6.477, 1.127, 8.06], [5.332, 0.503, 9.075], [0.48, 4.557, 10.132], [5.821, 0.308, 10.615], [2.728, 2.678, 13.293], [6.797, 8.0, 7.449], [0.384, 3.215, 9.283], [1.538, 8.068, 5.861], [9.853, 0.628, 8.129], [2.889, 5.972, 6.19], [6.051, 10.086, 6.008], [2.699, 7.516, 9.764], [1.633, 2.269, 9.591], [4.785, 4.361, 5.285], [5.229, 3.852, 12.324], [2.571, 5.999, 10.302], [1.219, 3.455, 13.261], [2.395, 0.876, 9.611], [9.567, 6.902, 5.641], [9.545, 2.503, 9.939], [5.738, 9.789, 11.917], [7.418, 7.307, 11.214], [9.976, 4.324, 5.609], [4.895, 9.647, 8.33], [7.15, 6.618, 8.242], [6.222, 2.207, 5.448], [0.591, 3.601, 14.723], [1.462, 8.306, 10.478], [7.487, 4.775, 5.176], [0.604, 3.731, 7.733], [3.409, 4.463, 6.168], [5.507, 8.925, 7.011], [6.265, 3.812, 5.734], [6.425, 4.348, 11.285], [0.742, 8.992, 12.608], [0.049, 7.833, 8.031], [0.139, 6.623, 11.488], [2.859, 7.511, 6.63], [9.84, 9.324, 10.203], [9.984, 9.557, 6.03], [8.523, 1.398, 12.397], [9.77, 0.587, 6.522], [8.819, 3.696, 22.81], [1.826, 8.946, 22.817], [7.069, 10.36, 23.295], [3.569, 1.3, 24.824], [7.199, 8.75, 16.789], [10.419, 1.095, 19.516], [1.624, 3.78, 20.506], [5.321, 2.447, 24.398], [3.598, 7.698, 20.779], [2.012, 7.27, 15.55], [3.574, 8.992, 24.775], [0.435, 3.601, 16.746], [1.976, 10.492, 16.084], [1.822, 6.225, 23.007], [7.072, 6.551, 24.819], [5.076, 4.767, 18.988], [7.07, 5.11, 23.294], [1.821, 3.697, 22.813], [6.397, 2.2, 13.948], [5.324, 3.694, 22.811], [3.57, 10.359, 23.299], [4.266, 1.33, 15.025], [8.82, 8.944, 22.813], [3.919, 4.12, 17.267], [0.072, 6.551, 24.822], [5.319, 0.973, 23.01], [7.071, 1.302, 24.82], [5.919, 3.413, 16.918], [0.823, 7.395, 17.117], [6.93, 6.044, 16.765], [8.82, 2.448, 24.395], [3.572, 3.742, 24.769], [8.879, 9.984, 19.133], [1.823, 7.696, 24.399], [1.821, 0.974, 23.009], [0.07, 1.302, 24.822], [3.573, 6.549, 24.82], [0.231, 5.544, 17.098], [0.086, 7.711, 20.452], [3.538, 5.0, 21.126], [0.071, 10.361, 23.298], [3.571, 5.11, 23.294], [8.901, 8.685, 20.734], [8.691, 3.724, 16.275], [5.226, 3.792, 20.708], [3.606, 6.335, 19.263], [7.072, 4.498, 21.192], [2.359, 3.22, 16.568], [3.272, 2.456, 20.592], [5.322, 7.697, 24.395], [1.821, 2.447, 24.397], [0.07, 8.992, 24.773], [5.523, 8.58, 20.699], [3.578, 10.17, 21.221], [5.611, 1.994, 19.935], [8.821, 0.971, 23.007], [1.738, 8.809, 20.59], [5.319, 8.945, 22.811], [7.061, 0.665, 19.376], [7.073, 10.1, 21.169], [5.322, 6.222, 23.005], [0.045, 4.953, 21.089], [7.068, 8.993, 24.77], [4.277, 9.8, 12.662], [7.071, 3.744, 24.772], [7.231, 7.593, 20.633], [0.068, 3.744, 24.769], [0.071, 5.112, 23.295], [8.822, 7.697, 24.398], [8.822, 6.224, 23.008], [0.082, 10.16, 21.147], [8.953, 3.745, 20.713], [7.396, 4.382, 17.236], [6.716, 10.24, 13.116], [2.389, 0.317, 11.138], [4.45, 9.348, 16.663], [8.413, 0.521, 14.929], [8.807, 10.394, 16.677], [0.186, 2.374, 21.075], [7.282, 0.741, 17.422], [5.277, 7.539, 18.748], [5.764, 7.737, 16.895], [8.706, 7.942, 11.958], [1.911, 0.103, 19.356], [0.543, 2.998, 18.789], [3.74, 0.848, 19.756], [2.499, 4.684, 18.812], [4.173, 4.516, 14.867], [8.155, 4.425, 18.833], [8.503, 1.969, 19.882], [3.503, 6.536, 14.707], [2.597, 9.129, 11.971], [2.058, 7.688, 18.693], [3.13, 7.314, 13.139], [3.828, 1.446, 17.851], [3.594, 0.381, 16.359], [10.04, 1.134, 17.327], [5.242, 10.077, 19.307], [3.909, 6.086, 17.015], [9.942, 8.783, 16.79], [4.549, 2.974, 13.81]]}, "structure_after_r2SCAN": {"cell_angstrom": [10.5, 10.5, 30.0], "elements": "O O O O O O Si O Si Si Si O O O O O Si Si Si O O O O O O Si Si Si O O O Si O O O O Si O O O O Si O O O O Si Si O O Si Si O O Si O O O O O Si Si Si Si O O O Si O O O Si O O Hf O O Hf Hf Hf O O O Hf O O O O Hf O O O Hf O O Hf O O O O Hf O Hf O O Hf O O O O O O Hf Hf Hf O Hf Hf O O O Hf Hf O Hf O O O Hf O Hf O O O O O O O O Hf Hf O O Hf Mo O O O O Nb O O O Nb O O O Nb O O O O Nb Nb O O O Mo O O O O Nb", "tags": "01000110010010111010110110011101111010000110111101110000110000011010101022221112112112212212212122211122122221112211111112221112121121212122221111111111111111111111111111111", "positions_angstrom": [[2.609, 7.785, 8.213], [6.682, 5.961, 11.65], [5.663, 5.964, 8.43], [4.306, 8.141, 6.265], [8.296, 1.01, 6.102], [6.212, 8.423, 11.355], [9.082, 2.649, 11.442], [8.242, 5.737, 7.425], [5.286, 4.387, 8.364], [10.25, 8.274, 11.416], [10.488, 8.053, 6.379], [6.395, 3.799, 7.355], [1.625, 4.881, 12.509], [2.153, 3.563, 5.645], [5.704, 3.922, 9.871], [1.597, 10.244, 8.699], [1.179, 5.562, 11.102], [8.825, 5.439, 5.939], [0.062, 9.614, 8.773], [3.838, 4.085, 7.702], [3.867, 1.302, 9.04], [5.07, 7.61, 14.898], [0.274, 1.742, 5.935], [7.863, 3.738, 11.495], [3.761, 8.393, 10.581], [6.728, 1.001, 6.432], [0.624, 3.317, 6.179], [7.446, 1.118, 13.521], [7.804, 7.03, 9.65], [0.012, 2.864, 12.202], [6.477, 1.127, 8.06], [5.3, 0.524, 9.048], [0.42, 4.587, 10.104], [5.733, 0.368, 10.61], [2.69, 2.738, 13.217], [6.797, 8.0, 7.449], [0.352, 3.236, 9.265], [1.538, 8.068, 5.861], [9.853, 0.628, 8.129], [2.889, 5.972, 6.19], [6.051, 10.086, 6.008], [2.672, 7.539, 9.762], [1.591, 2.286, 9.597], [4.785, 4.361, 5.285], [5.187, 3.978, 12.279], [2.528, 6.023, 10.291], [1.166, 3.464, 13.167], [2.375, 0.904, 9.556], [9.567, 6.902, 5.641], [9.48, 2.547, 9.862], [5.682, 9.829, 11.892], [7.404, 7.368, 11.192], [9.976, 4.324, 5.609], [4.895, 9.647, 8.33], [7.15, 6.618, 8.242], [6.222, 2.207, 5.448], [0.503, 3.602, 14.61], [1.426, 8.337, 10.455], [7.487, 4.775, 5.176], [0.604, 3.731, 7.733], [3.409, 4.463, 6.168], [5.507, 8.925, 7.011], [6.265, 3.812, 5.734], [6.422, 4.419, 11.258], [0.706, 9.047, 12.569], [0.049, 7.833, 8.031], [0.088, 6.662, 11.464], [2.859, 7.511, 6.63], [9.805, 9.346, 10.172], [9.984, 9.557, 6.03], [8.427, 1.424, 12.268], [9.77, 0.587, 6.522], [8.741, 4.038, 22.617], [1.748, 9.289, 22.624], [6.991, 10.702, 23.103], [3.491, 1.643, 24.632], [7.132, 9.026, 16.688], [10.339, 1.407, 19.352], [1.544, 4.098, 20.333], [5.243, 2.79, 24.205], [3.5, 8.03, 20.58], [2.002, 7.532, 15.382], [3.497, 9.334, 24.583], [0.326, 3.792, 16.589], [1.885, 10.645, 15.893], [1.744, 6.567, 22.815], [6.994, 6.893, 24.627], [4.993, 5.043, 18.794], [6.993, 5.452, 23.101], [1.744, 4.039, 22.62], [6.349, 2.304, 13.851], [5.246, 4.036, 22.618], [3.492, 10.702, 23.106], [4.227, 1.41, 14.875], [8.743, 9.287, 22.621], [3.838, 4.364, 17.105], [-0.006, 6.893, 24.629], [5.242, 1.315, 22.817], [6.993, 1.644, 24.627], [5.832, 3.629, 16.76], [0.762, 7.616, 16.895], [6.873, 6.289, 16.571], [8.742, 2.79, 24.202], [3.494, 4.085, 24.577], [8.8, 10.286, 18.922], [1.745, 8.038, 24.207], [1.744, 1.317, 22.816], [-0.008, 1.645, 24.63], [3.495, 6.891, 24.628], [0.178, 5.764, 16.858], [-0.002, 8.035, 20.299], [3.483, 5.339, 20.943], [-0.007, 10.704, 23.105], [3.494, 5.452, 23.101], [8.812, 9.01, 20.55], [8.585, 3.966, 16.057], [5.155, 4.107, 20.515], [3.514, 6.638, 19.073], [6.997, 4.816, 21.0], [2.262, 3.446, 16.476], [3.201, 2.784, 20.404], [5.244, 8.039, 24.203], [1.743, 2.79, 24.205], [-0.008, 9.335, 24.58], [5.434, 8.898, 20.513], [3.518, 10.495, 21.035], [5.518, 2.302, 19.73], [8.743, 1.314, 22.815], [1.653, 9.117, 20.393], [5.242, 9.287, 22.618], [6.981, 0.984, 19.177], [6.999, 10.422, 20.974], [5.244, 6.564, 22.812], [-0.032, 5.276, 20.904], [6.991, 9.336, 24.577], [4.236, 9.81, 12.661], [6.993, 4.086, 24.579], [7.146, 7.919, 20.463], [-0.01, 4.086, 24.576], [-0.007, 5.454, 23.102], [8.744, 8.039, 24.206], [8.744, 6.566, 22.815], [-0.017, 10.483, 20.958], [8.885, 4.053, 20.518], [7.307, 4.615, 17.034], [6.648, 10.301, 13.095], [2.4, 0.36, 11.086], [4.337, 9.507, 16.552], [8.388, 0.678, 14.815], [8.77, 10.635, 16.578], [0.115, 2.688, 20.92], [7.227, 1.051, 17.24], [5.213, 7.796, 18.58], [5.726, 7.967, 16.727], [8.676, 7.997, 11.962], [1.838, 0.397, 19.183], [0.424, 3.328, 18.66], [3.68, 1.171, 19.575], [2.42, 4.981, 18.644], [4.113, 4.655, 14.786], [8.057, 4.654, 18.633], [8.424, 2.255, 19.739], [3.485, 6.687, 14.606], [2.557, 9.182, 11.929], [1.951, 7.95, 18.5], [3.085, 7.33, 12.997], [3.719, 1.663, 17.662], [3.496, 0.533, 16.216], [9.989, 1.45, 17.17], [5.165, 10.379, 19.118], [3.838, 6.336, 16.839], [9.89, 9.03, 16.657], [4.497, 3.087, 13.728]]}, "run_times": ["melt and quench of 2 cells with the learned potential PET-MAD, 64 runs (173 atoms): 2,499 to 8,274 s each on 4 vCPUs (AMD EPYC, Intel Xeon).", "r²SCAN relaxation, 127 runs (173 atoms): 129 to 1,338 s each on 16 vCPUs (AMD EPYC, Intel Xeon).", "HSE06 single point, 4 runs (173 atoms): 445 to 1,099 s each on 16 vCPUs (AMD EPYC, Intel Xeon)."]}